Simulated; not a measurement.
{"formula": "CaB2O4", "space_group": "Pbcn", "property": "electric field gradients and quadrupole couplings", "method": {"name": "r²SCAN", "program": "dft", "known_error": "In our tests on 74 crystals, 83 quadrupole couplings of various elements lay typically 10% from the measured ones, and within 25% four times in five, though small ones can be far off."}, "notes": ["The gradients are for atoms at rest. Vzz is the tensor's principal value of largest size. A coupling is the size of eQVzz/h, for the isotope's tabulated quadrupole moment Q (Stone, IAEA, INDC(NDS)-0833, 2021). A site's number counts its element's sites in the structure's order.", "The remaining notes are on the crystal's structure and ground state.", "A real form can lie above another if it is made at high pressure or temperature. DFT can also misrank two forms, as r²SCAN puts rutile above anatase, and hcp Co above bcc.", "The gap in r²SCAN is typically 20 to 30% too narrow, by our tests."], "caution": "The crystal's structure or ground state is in some doubt; see the notes after the results.", "values": {"sites": {"Ca": {"Vzz_1e21_V_per_m2": -2.3, "asymmetry": 0.24, "isotope": "43Ca", "quadrupole_coupling_size_MHz": 2.27, "highest_NQR_line_MHz": 0.484}, "B": {"Vzz_1e21_V_per_m2": 2.58, "asymmetry": 0.54, "Vzz_axis": "at 89° to its shortest bond (to O)", "isotope": "11B", "quadrupole_coupling_size_MHz": 2.53, "highest_NQR_line_MHz": 1.32}, "O1": {"Vzz_1e21_V_per_m2": -6.09, "asymmetry": 0.45, "isotope": "17O", "quadrupole_coupling_size_MHz": 3.77, "highest_NQR_line_MHz": 1.09}, "O2": {"Vzz_1e21_V_per_m2": 8.48, "asymmetry": 0.52, "isotope": "17O", "quadrupole_coupling_size_MHz": 5.25, "highest_NQR_line_MHz": 1.5}}}, "structure": {"cell": {"a": 11.601, "b": 4.284, "c": 6.19}, "sites": [["Ca", "4c", 0, 0.2258, 0.25], ["B", "8d", 0.1924, 0.3287, 0.6263], ["O", "8d", 0.0864, 0.2278, 0.5906], ["O", "8d", 0.2079, 0.3482, 0.1493]], "relaxed_in": "r²SCAN", "starting_structure": "a measured one from the Crystallography Open Database"}, "ground_state": {"method": "r²SCAN", "program": "dft", "energy_above_hull_meV_per_atom": 22, "magnetic_order": "none"}, "notes_on_the_results": {"notes": ["By Löwdin's projections, B's p orbital along the axis of Vzz holds 0.52 electrons, and the two across it 0.63 each on average. These counts move charge from anions to cations, so they compare only between sites with like neighbours, and to about 0.03 electron. In our tests an imbalance of under 0.2 electron followed the gradient poorly.", "The remaining notes are on the crystal's structure and ground state.", "The crystal lies 22 meV per atom above another structure of this formula, a measured one (COD 9009534) in space group Pccn."]}, "run_times": {"this_property": ["r²SCAN single point with electric field gradients (28 atoms, 120 k-points): 7 s on 16 vCPUs (AMD EPYC).", "r²SCAN single point (28 atoms, 120 k-points): 10 s on 16 vCPUs (AMD EPYC).", "Together these used 4.5 vCPU-minutes."]}}